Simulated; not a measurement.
{"formula": "HfCrAl5", "space_group": "P4/mmm", "property": "Bader charges", "method": {"name": "r²SCAN, with Bader's analysis of the density", "program": "our DFT code", "known_error": "In our tests on over 100 crystals, our DFT code's and VASP's mean charges of an element differed by 0.01 e in the median, and by about 0.3 e at most, in perchlorates, where our DFT code's match a calculation with all the electrons."}, "notes": ["Sites are numbered by element in the order of the structure's list, and are given only where an element's atoms differ by 0.05 e or more.", "A Bader charge is not an oxidation state: in a salt it's usually smaller, and in an alloy it also counts how the atoms share the space.", "Our own script averages the atoms' charges, and gives any maximum of the density on a bond between two like atoms of a non-metal or metalloid to those atoms.", "Electrons between the atoms, as in an electride, count as an atom's unless the density has a maximum there.", "The values leave out spin–orbit coupling.", "The remaining notes are on the crystal's structure and ground state.", "r²SCAN puts the magnetic metals Cr, Fe and Co too low in energy beside many of their compounds, so one that has been made can seem unstable, most of all where that element is among its competing phases.", "r²SCAN can give a metal moments that are too large, or that the real one lacks, and can choose the wrong order."], "values": {"mean_charges_e": {"Hf": 0.97, "Cr": -1.29, "Al": 0.06}, "charges_of_unlike_sites_e": {"Al1": -0.43, "Al2": 0.19}, "mean_basin_volumes_Å3": {"Hf": 16.4, "Cr": 20.4, "Al": 16.5}}, "structure": {"cell": {"a": 4.193, "c": 6.779}, "sites": [["Hf", "1a", 0, 0, 0], ["Cr", "1b", 0, 0, 0.5], ["Al", "1c", 0.5, 0.5, 0], ["Al", "4i", 0, 0.5, 0.2931]], "relaxed_in": "r²SCAN", "starting_structure": "a guess, made by putting other elements into a known structure and scaling its cell"}, "ground_state": {"method": "r²SCAN", "program": "our DFT code", "energy_above_hull_meV_per_atom": 124, "magnetic_order": "ferromagnetic"}, "run_times": {"this_property": ["Our DFT code, r²SCAN single point with Bader charges (7 atoms, 784 k-points, spin-polarised): 58 s on 4 vCPUs (AMD EPYC)."]}}